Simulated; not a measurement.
{"title": "an adsorbed MoO₂ taking O from the terrace, and leaving as MoO₃, on Mo(110) with 1 O on the cell's terrace", "sort": "a metal adatom's uptake of a ligand, and its desorption", "process": "chemical etching, by neutral molecules or atoms in a vacuum, with no ions, light or solvent", "equation": "*MoO₂ + *O → MoO₃(g)", "notation": "A star marks an atom or group that is bound to the metal, and (g) one molecule in the gas. The adatom is written with every ligand that touches it, whether or not that also touches the terrace.", "surface": "Mo(110), with one Mo adatom as *MoO₂, and 1 further O on the terrace in each cell (0.9 per nm²). A learned potential relaxed 240 arrangements, and DFT 3 of the lowest that have just those ligands on the adatom, a further O near it and a whole terrace. The lowest that kept those ligands and the terrace in DFT began the search for paths. But the energies count from a form that r²SCAN+rVV10 puts about 0.17 eV lower. It came from a later check, which compared the minima that DFT had already met with any new ones that a learned potential proposed and DFT relaxed, with the further O at any distance. Another may be lower still.", "series": [{"series": "A metal's adatom takes a ligand from the terrace and desorbs (the element that it takes: O; the atoms of that element that it already has: 2; its other ligands, which are O atoms: 0; the atoms of that element on the cell's terrace: 1)", "what_changes": "the metal and its face", "here": "Mo on Mo(110)"}, {"series": "A metal's adatom takes a ligand from the terrace and desorbs (the metal and its face: Mo on Mo(110); the atoms of that element that it already has: 2; its other ligands, which are O atoms: 0; the atoms of that element on the cell's terrace: 1)", "what_changes": "the element that it takes", "here": "O"}, {"series": "A metal's adatom takes a ligand from the terrace and desorbs (the metal and its face: Mo on Mo(110); the element that it takes: O; its other ligands, which are O atoms: 0; the atoms of that element on the cell's terrace: 1)", "what_changes": "the atoms of that element that it already has", "here": 2}, {"series": "A metal's adatom takes a ligand from the terrace and desorbs (the metal and its face: Mo on Mo(110); the element that it takes: O; the atoms of that element that it already has: 2; its other ligands, which are O atoms: 0)", "what_changes": "the atoms of that element on the cell's terrace", "here": 1}], "method": {"slab": "The slab was cut from the bulk crystal, with 4 atomic layers. The lowest 2 are held at the bulk's places. For this record DFT relaxed all but the 32 held atoms of the slab's 68 (Mo₆₅O₃), in a periodic cell of 10.89 by 10.89 Å at 109° (1.12 nm²) that is 20 Å high.", "dft": "Plane-wave PAW DFT, with a cutoff of 540 eV (around which the plane waves fade out), a 3×3 mesh of k-points centred on Γ, Gaussian smearing of 0.2 eV and a dipole correction. Each gas is one molecule in a box, at the same cutoff. Structures were converged on r²SCAN+rVV10's own forces, to 0.03 eV/Å unless a doubt says otherwise, by our optimiser, in which a learned potential only chooses the next point. Each energy is then a single point with a search for lower electronic states, magnetic ones included. The values in rev-vdW-DF2 and RPBE are such single points on r²SCAN+rVV10's structures, and not those methods' own minima or saddles. RPBE has no dispersion term, so can put a state that dispersion binds, as it does a large adsorbed molecule, far too high.", "search": "Paths were searched with the potential PET-MAD (PET-MAD-S 1.6, learned from r²SCAN without spin), with D3(BJ) added. From 2 choices of reacting atoms it relaxed 94 poses with the bonds half made, tried to climb from 1 of them to saddles, and drove the bonds from 26 other starts, and found 9 paths, repeats included. The choices were of these sorts: with O pulled along the terrace; with O pulled off the terrace. 4 of the lowest paths were then tried in DFT. The record gives the lowest, preferring those without side reactions. Each saddle has a negative curvature in DFT, and was followed down on both sides. A lower path, or another reaction altogether, may exist. Beside those counts, a second search from 21 new starts, with another learned potential, offered DFT two further paths. A further search with the first potential set a terrace's O down all around the group, and pulled it in from 4 places where it came to rest. That gave no path, or none that looked clearly better, for DFT to follow. The path leaves out a move of over 1 Å on the terrace. So a learned potential tried 363 hops, turns and uptakes, in search of a whole route, with any minima that the terrace's symmetry or an exchange of like atoms relates taken as one. DFT sized 3 routes, by a few steps of relaxation at new minima, and across the proposed modes of new saddles.", "zero_point_terms": "They are harmonic, from the vibrations of 7 atoms at and around the reacting bonds, with all the others held.", "warnings": "The optimiser's points go through the program's interface for dynamics, which can warn of a trajectory's energy whenever the search jumps to an unrelated structure. A real change of electronic state at a given structure shows against its single point, and is then listed as a doubt."}, "known_errors": ["This sort of step hasn't been checked against measurements. In a related check of 14 measured bonds of H, O, Cl and I atoms to metals, r²SCAN+rVV10 overbound by a mean 12% (28% in the four with a halogen), where RPBE erred by 5%.", "In 25 such steps whose site and path were searched again, from other seeds and harder, the barrier moved by a mean 0.09 eV (16%). It fell by 0.1 to 0.2 eV in four, and rose by 0.1 to 0.5 eV in six. ", "Energies are electronic ones, extrapolated to no smearing, with no zero-point, thermal or entropy terms and no spin–orbit coupling. They hold for this slab and coverage, and the slab's size wasn't varied for this case.", "The adatom stands for one that a step edge, an ion or earlier etching has supplied, and the cost of making it isn't included. Real metals often etch through a thicker reacted layer, or as dimers and trimers, which weren't calculated."], "reacting_bonds": {"mechanism_searched": "The adatom binds one more O, which may also stay bound to the terrace. The path ends at the adsorbed MoO₃, if that has a minimum, and the desorption is then given only as an energy.", "bonds_to_form": ["Mo65–O68"], "bonds_free_to_break_or_stay": ["Mo52–O68", "Mo51–O68", "Mo56–O68"]}, "outcome": "Two saddles were found on the path. The step's largest rise is from the surface before the step to the products apart. The barrier counts from before a move of 3.7 Å to the path's start, whose own saddle wasn't located. At the path's end the new ligand is on 3 terrace atoms.", "values": [{"quantity": "barrier", "definition": "The energy of saddle 2 less that of the surface before the step. It's the path's largest rise from a minimum to a later saddle. The path itself starts 0.17 eV above the latter, and no saddle between those two was converged.", "eV": {"r²SCAN+rVV10": 1.25, "rev-vdW-DF2": 1.19, "RPBE": 1.22}, "agreement": "The slab's 2 methods with dispersion span 0.06 eV, or 5% of r²SCAN+rVV10's value.", "zero_point_term_to_add_eV": {"r²SCAN+rVV10": -0.02}}, {"quantity": "reverse barrier", "definition": "The energy of saddle 2 less that of the path's end. It's the largest such rise on the way back from the path's end, from a minimum that has the new bond, and before any clearly lower one that lacks it.", "eV": {"r²SCAN+rVV10": 0.22, "rev-vdW-DF2": 0.19, "RPBE": 0.17}, "agreement": "The slab's 2 methods with dispersion span 0.03 eV, or 14% of r²SCAN+rVV10's value.", "zero_point_term_to_add_eV": {"r²SCAN+rVV10": -0.02}}, {"quantity": "largest rise", "definition": "Each method's own largest rise from one state to a later one, between the reactants and the products, among the states that it calculated. In r²SCAN+rVV10 it's from the surface before the step to the products apart.", "eV": {"r²SCAN+rVV10": 7.76, "rev-vdW-DF2": 7.09, "RPBE": 5.27}, "agreement": "The slab's 2 methods with dispersion span 0.67 eV, or 9% of r²SCAN+rVV10's value.", "zero_point_term_to_add_eV": {"r²SCAN+rVV10": -0.01}}, {"quantity": "reaction energy", "definition": "The energy of the products apart less that of the surface before the step. It's negative where the step releases energy. The surface after was relaxed from this path's end, and may not be in its lowest form.", "eV": {"r²SCAN+rVV10": 7.76, "rev-vdW-DF2": 7.09, "RPBE": 5.27}, "agreement": "The slab's 2 methods with dispersion agree on the sign, and span 0.67 eV, or 9% of r²SCAN+rVV10's value. RPBE, without dispersion, has the same sign as r²SCAN+rVV10.", "zero_point_term_to_add_eV": {"r²SCAN+rVV10": -0.01}}, {"quantity": "reaction energy before anything leaves", "definition": "The energy of the path's end less that of the surface before the step. The path's end may not be the adsorbed product's lowest form.", "eV": {"r²SCAN+rVV10": 1.04, "rev-vdW-DF2": 1.0}, "zero_point_term_to_add_eV": {"r²SCAN+rVV10": -0.01}}, {"quantity": "desorption energy of what leaves", "definition": "The energy of the products apart less that of the path's end. It includes the surface's relaxation afterwards, and no barrier to it was searched for. The path's end may not be the adsorbed product's lowest form.", "eV": {"r²SCAN+rVV10": 6.72, "rev-vdW-DF2": 6.09, "RPBE": 4.22}, "agreement": "The slab's 2 methods with dispersion agree on the sign, and span 0.63 eV, or 9% of r²SCAN+rVV10's value. RPBE, without dispersion, has the same sign as r²SCAN+rVV10.", "zero_point_term_to_add_eV": {"r²SCAN+rVV10": 0.0}}], "rate_constants": {"about": "log₁₀ of rates in s⁻¹ over one saddle at one site, by harmonic transition-state theory. Each takes its method's energies, and r²SCAN+rVV10's quantum vibrations of the atoms that the zero-point terms cover, with those under 50 cm⁻¹ raised to that. The spread is that of the methods with dispersion. It isn't the whole error, since tunnelling, other paths, anharmonic motion and the other atoms' entropy are left out. None is given where a barrier is too low for the theory, or from a molecule that the method binds by under 3kT. They haven't been checked against measurements, and aren't rates of growth or etching.", "tables": [{"of": "From the surface before the step over saddle 2. The products lie above this saddle, so the whole step can be far slower.", "rates": [{"celsius": 25, "log10_per_second": {"r²SCAN+rVV10": -7.9, "rev-vdW-DF2": -6.9, "RPBE": -7.4}, "spread_in_decades": 1.0}, {"celsius": 250, "log10_per_second": {"r²SCAN+rVV10": 1.1, "rev-vdW-DF2": 1.7, "RPBE": 1.4}, "spread_in_decades": 0.6}, {"celsius": 600, "log10_per_second": {"r²SCAN+rVV10": 5.9, "rev-vdW-DF2": 6.3, "RPBE": 6.1}, "spread_in_decades": 0.4}]}, {"of": "Backwards from the path's end over saddle 2.", "rates": [{"celsius": 25, "log10_per_second": {"r²SCAN+rVV10": 9.4, "rev-vdW-DF2": 9.9, "RPBE": 10.3}, "spread_in_decades": 0.5}, {"celsius": 250, "log10_per_second": {"r²SCAN+rVV10": 11.0, "rev-vdW-DF2": 11.3, "RPBE": 11.5}, "spread_in_decades": 0.3}, {"celsius": 600, "log10_per_second": {"r²SCAN+rVV10": 11.8, "rev-vdW-DF2": 12.0, "RPBE": 12.1}, "spread_in_decades": 0.2}]}]}, "notes": ["A separate search found no form of the adsorbed product that lies more than 0.05 eV below the path's end in r²SCAN+rVV10.", "rev-vdW-DF2's values are less sure, since the program warned of the surface before the step, saddle 1, intermediate 1, saddle 2 and the path's end (density in vacuum).", "RPBE's values are less sure, since the program warned of the surface before the step, saddle 1, intermediate 1, saddle 2 and the path's end (density in vacuum)."], "states": {"about": "All of these are r²SCAN+rVV10's, unless a key names another method. An atom's number is its place in the cell, and a bonded neighbour is any atom within about 1.3 times the sum of the covalent radii, which at a saddle can be a mere contact. Energies count from the surface before the step, with any arriving gas far away. An imaginary wavenumber is from DFT's curvature along a direction that the optimiser's model gave, so its size is a lower limit. Where a molecule has no bound empty level, its LUMO is a state of its box. A d band's centre is taken from 10 eV below the Fermi level to 5 eV above. The dipole is the whole cell's, and is positive where its positive end is on top.", "in_order": [{"state": "the surface before the step", "is": "a minimum", "energy_eV": 0.0, "lengths_Å": {"Mo65–O68": 5.04, "Mo52–O68": 5.36, "Mo51–O68": 3.16, "Mo56–O68": 4.29}, "bonded_neighbours_Å": {"Mo51": "10 Mo at 2.58 to 3.22", "Mo52": "O67 2.14, 11 Mo at 2.58 to 3.18", "Mo56": "10 Mo at 2.60 to 3.18", "Mo65": "O66 2.17, O67 2.18, Mo64 2.40, Mo49 2.41, Mo52 2.77, Mo61 2.77", "O68": "Mo55 2.02, Mo50 2.03, Mo54 2.09"}, "bader_charges_e": {"Mo51": -0.07, "Mo52": 0.3, "Mo56": -0.08, "Mo65": 0.48, "O68": -1.15}, "work_function_eV": 4.3, "d_band_centres_from_the_fermi_level_eV": {"Mo51": -0.35, "Mo52": -0.34, "Mo56": -0.33, "Mo65": -0.18}, "dipole_e_Å": 0.32}, {"state": "the path's start", "is": "a minimum", "energy_eV": 0.17, "lengths_Å": {"Mo65–O68": 3.95, "Mo52–O68": 2.03, "Mo51–O68": 2.03, "Mo56–O68": 2.05}, "other_bonds_since_the_reactants": "Mo50–O68, Mo54–O68 and Mo55–O68 parted"}, {"state": "saddle 1", "is": "a saddle", "energy_eV": 0.97, "lengths_Å": {"Mo65–O68": 3.56, "Mo52–O68": 1.95, "Mo51–O68": 1.92, "Mo56–O68": 3.15}, "angles_deg": {"Mo52–O68–Mo65": 47, "Mo51–O68–Mo65": 136, "Mo56–O68–Mo65": 103}, "imaginary_wavenumber_per_cm": 189, "bonded_neighbours_Å": {"Mo51": "O68 1.92, 10 Mo at 2.67 to 3.20", "Mo52": "O68 1.95, O67 2.14, 11 Mo at 2.65 to 3.29", "Mo56": "10 Mo at 2.58 to 3.18", "Mo65": "O66 2.17, O67 2.19, Mo49 2.41, Mo64 2.43, Mo52 2.66, Mo61 2.74", "O68": "Mo51 1.92, Mo52 1.95"}, "bader_charges_e": {"Mo51": 0.37, "Mo52": 0.78, "Mo56": -0.04, "Mo65": 0.51, "O68": -1.06}, "work_function_eV": 4.36, "dipole_e_Å": 0.28, "other_bonds_since_the_reactants": "Mo50–O68, Mo54–O68 and Mo55–O68 parted"}, {"state": "intermediate 1", "is": "a minimum", "energy_eV": 0.32, "lengths_Å": {"Mo65–O68": 3.49, "Mo52–O68": 2.02, "Mo51–O68": 2.01, "Mo56–O68": 3.81}, "bonded_neighbours_Å": {"Mo51": "O68 2.01, 10 Mo at 2.63 to 3.22", "Mo52": "O68 2.02, O67 2.11, 11 Mo at 2.73 to 3.25", "Mo56": "10 Mo at 2.61 to 3.15", "Mo65": "O66 2.17, O67 2.20, Mo49 2.41, Mo64 2.41, Mo52 2.73, Mo61 2.74", "O68": "Mo51 2.01, Mo52 2.02, Mo63 2.05"}, "bader_charges_e": {"Mo51": 0.27, "Mo52": 0.71, "Mo56": -0.06, "Mo65": 0.49, "O68": -1.13}, "work_function_eV": 4.29, "dipole_e_Å": 0.32, "other_bonds_since_the_reactants": "Mo63–O68 formed, and Mo50–O68, Mo54–O68 and Mo55–O68 parted"}, {"state": "saddle 2", "is": "a saddle", "energy_eV": 1.25, "lengths_Å": {"Mo65–O68": 2.76, "Mo52–O68": 2.08, "Mo51–O68": 2.67, "Mo56–O68": 4.3}, "angles_deg": {"Mo52–O68–Mo65": 67, "Mo51–O68–Mo65": 136, "Mo56–O68–Mo65": 91}, "imaginary_wavenumber_per_cm": 196, "bonded_neighbours_Å": {"Mo51": "10 Mo at 2.62 to 3.23", "Mo52": "O68 2.08, O67 2.13, 11 Mo at 2.72 to 3.34", "Mo56": "10 Mo at 2.61 to 3.16", "Mo65": "O67 2.17, O66 2.18, Mo49 2.40, Mo64 2.45, Mo61 2.64, Mo52 2.72", "O68": "Mo63 2.00, Mo52 2.08, Mo64 2.31"}, "bader_charges_e": {"Mo51": 0.01, "Mo52": 0.6, "Mo56": -0.06, "Mo65": 0.6, "O68": -1.14}, "work_function_eV": 4.32, "dipole_e_Å": 0.31, "other_bonds_since_the_reactants": "Mo63–O68 and Mo64–O68 formed, and Mo50–O68, Mo54–O68 and Mo55–O68 parted"}, {"state": "the path's end", "is": "a minimum", "energy_eV": 1.04, "lengths_Å": {"Mo65–O68": 2.22, "Mo52–O68": 2.15, "Mo51–O68": 3.32, "Mo56–O68": 4.61}, "bonded_neighbours_Å": {"Mo51": "10 Mo at 2.60 to 3.19", "Mo52": "O67 2.15, O68 2.15, 11 Mo at 2.69 to 3.18", "Mo56": "10 Mo at 2.62 to 3.14", "Mo65": "O66 2.18, O67 2.20, O68 2.22, Mo64 2.44, Mo49 2.44, Mo61 2.68, Mo52 2.69", "O68": "Mo63 2.10, Mo64 2.11, Mo52 2.15, Mo65 2.22"}, "bader_charges_e": {"Mo51": -0.06, "Mo52": 0.54, "Mo56": -0.07, "Mo65": 0.77, "O68": -1.15}, "work_function_eV": 4.36, "dipole_e_Å": 0.29, "other_bonds_since_the_reactants": "Mo63–O68 and Mo64–O68 formed, and Mo50–O68, Mo54–O68 and Mo55–O68 parted"}, {"state": "the surface after the step", "is": "a minimum", "bonded_neighbours_Å": {"Mo51": "10 Mo at 2.65 to 3.14", "Mo52": "10 Mo at 2.65 to 3.14", "Mo56": "10 Mo at 2.65 to 3.15"}, "bader_charges_e": {"Mo51": -0.07, "Mo52": -0.07, "Mo56": -0.07}, "work_function_eV": 4.74, "dipole_e_Å": 0.08}, {"state": "the leaving gas", "is": "a molecule of MoO₃", "lengths_Å": {"Mo65–O68": 1.7}, "bonded_neighbours_Å": {"Mo65": "O68 1.70, O66 1.70, O67 1.70", "O68": "Mo65 1.70"}, "bader_charges_e": {"Mo65": 2.48, "O68": -0.83}, "homo_lumo_gap_eV": {"r²SCAN+rVV10": 2.61}}]}, "structures": {"about": "Positions in Å of the reacting groups and the atoms that hold them, with the vacuum along +z. The minima and saddles are r²SCAN+rVV10's. The slab is periodic in its plane, so two bonded atoms may be printed a cell apart.", "the path's start": "Mo49 3.62 5.26 12.57; Mo51 5.45 0.03 12.65; Mo52 4.47 2.64 12.79; Mo53 6.31 5.09 12.72; Mo56 7.37 2.51 12.65; Mo60 -0.89 2.62 12.71; Mo61 0.90 5.12 12.69; Mo63 2.75 0.00 12.57; Mo64 1.81 2.44 12.58; Mo65 2.71 3.88 14.33; O66 0.62 3.46 14.00; O67 4.84 4.34 14.03; O68 5.92 1.64 13.81", "saddle 1": "Mo49 3.61 5.26 12.58; Mo51 5.50 -0.01 12.66; Mo52 4.45 2.62 12.82; Mo53 6.29 5.09 12.72; Mo56 7.42 2.52 12.58; Mo60 -0.88 2.61 12.71; Mo61 0.88 5.13 12.68; Mo63 2.69 -0.01 12.58; Mo64 1.81 2.48 12.58; Mo65 2.69 3.91 14.35; O66 0.59 3.48 14.00; O67 4.82 4.34 14.05; O68 4.97 1.20 14.05", "saddle 2": "Mo49 3.65 5.32 12.58; Mo51 5.46 0.04 12.62; Mo52 4.55 2.68 12.73; Mo53 6.34 5.10 12.72; Mo56 7.37 2.53 12.58; Mo60 -0.84 2.60 12.72; Mo61 0.95 5.08 12.72; Mo63 2.69 -0.09 12.64; Mo64 1.84 2.40 12.61; Mo65 2.73 3.93 14.31; O66 0.62 3.42 14.03; O67 4.84 4.34 14.03; O68 3.45 1.31 13.85", "the path's end": "Mo49 3.64 5.28 12.58; Mo51 5.54 -0.02 12.56; Mo52 4.53 2.59 12.75; Mo53 6.33 5.08 12.72; Mo56 7.35 2.52 12.57; Mo60 -0.88 2.61 12.70; Mo61 0.95 5.08 12.74; Mo63 2.76 0.02 12.69; Mo64 1.75 2.46 12.54; Mo65 2.72 3.83 14.31; O66 0.60 3.41 14.03; O67 4.84 4.29 14.02; O68 3.04 1.65 13.99"}, "run_times": ["search for an adatom's site with the learned potential PET-MAD and D3(BJ), 2 runs (68 atoms): 493 to 540 s each on 16 vCPUs (AMD EPYC, Intel Xeon).", "r²SCAN+rVV10 relaxation, with the learned potential PET-MAD choosing the steps, 9 runs (64 to 68 atoms): 119 to 295 s each on 16 vCPUs (AMD EPYC, AMD EPYC 9755, Intel Xeon).", "r²SCAN+rVV10 single point, with a search for lower electronic states, 14 runs (64 to 68 atoms): 418 to 1,122 s each on 16 vCPUs (AMD EPYC, AMD EPYC 9755, Intel Xeon).", "r²SCAN+rVV10 relaxations of a molecule in the DFT code, from several shapes and spins (4 atoms): 164 s on 8 vCPUs (AMD EPYC).", "search for the step's paths with the learned potential PET-MAD and D3(BJ) (68 atoms): 2,653 s on 16 vCPUs (AMD EPYC).", "starts for a second search with the learned potential PET-MAD and D3(BJ) (68 atoms): 207 s on 8 vCPUs (AMD EPYC).", "searches for saddles and their ends with a learned potential, and not DFT, 8 runs (68 atoms): 53 to 172 s each on one shared H100.", "single points on a second search's paths with the learned potential PET-MAD and D3(BJ) (68 atoms): 73 s on 4 vCPUs (AMD EPYC).", "r²SCAN+rVV10 search for saddles and their ends in the DFT code, with the learned potential PET-MAD choosing the steps (68 atoms): 3,017 s on 16 vCPUs (AMD EPYC).", "r²SCAN+rVV10 relaxation of a molecule in the DFT code, with the learned potential PET-MAD choosing the steps, 2 runs (4 atoms): 28 to 36 s each on 8 vCPUs (AMD EPYC).", "r²SCAN+rVV10 single point of a molecule in the DFT code, with a search for lower electronic states, 2 runs (4 atoms): 46 s each on 8 vCPUs (AMD EPYC).", "rev-vdW-DF2 single point of a molecule in the DFT code, with a search for lower electronic states (4 atoms): 23 s on 8 vCPUs (Intel Xeon).", "RPBE single point of a molecule in the DFT code, with a search for lower electronic states (4 atoms): 11 s on 8 vCPUs (Intel Xeon).", "rev-vdW-DF2 single point, with a search for lower electronic states, 3 runs (68 atoms): 209 to 543 s each on 16 vCPUs (AMD EPYC, AMD EPYC 9755).", "RPBE single point, with a search for lower electronic states, 3 runs (68 atoms): 502 to 515 s each on 16 vCPUs (AMD EPYC 9755, Intel Xeon).", "rev-vdW-DF2 single points on 4 structures in the DFT code, with a search for lower electronic states (68 atoms): 3,744 s on 16 vCPUs (Intel Xeon).", "RPBE single points on 4 structures in the DFT code, with a search for lower electronic states (68 atoms): 1,362 s on 16 vCPUs (AMD EPYC).", "r²SCAN+rVV10 force constants by finite differences in the DFT code, 6 runs (64 to 68 atoms): 576 to 2,281 s each on 16 vCPUs (AMD EPYC, AMD EPYC 9755, Intel Xeon).", "r²SCAN+rVV10 force constants by finite differences in the DFT code (4 atoms): 99 s on 8 vCPUs (Intel Xeon).", "search for paths from an adatom's other sides with the learned potential PET-MAD and D3(BJ) (68 atoms): 822 s on 16 vCPUs (Intel Xeon).", "relaxations with a learned potential, and not DFT (68 atoms): 1 s on one shared H100.", "r²SCAN+rVV10 rough relaxation of a proposed saddle across its mode in the DFT code, with the learned potential PET-MAD choosing the steps, 5 runs (68 atoms): 145 to 285 s each on 16 vCPUs (AMD EPYC 9755).", "r²SCAN+rVV10 rough relaxation of a proposed minimum in the DFT code, with the learned potential PET-MAD choosing the steps, 2 runs (68 atoms): 168 to 170 s each on 16 vCPUs (AMD EPYC 9755)."]}